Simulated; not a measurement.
{"formula": "YMnSi", "space_group": "P4/nmm", "property": "vacancy", "of": {"defect": "Mn vacancy", "charge": 0}, "method": {"name": "r²SCAN supercell, relaxed in a fixed cell", "program": "dft", "known_error": "In 25 pure metals the vacancy's energy was 0.3 eV from the measured one on average and up to 1.1 eV off; no alloy or metallic compound was checked, and of magnetic compounds only two oxides, whose O vacancies were 0.3 and 0.9 eV too high."}, "notes": ["It is in an antiferromagnetic supercell of 48 atoms that repeats every 10.8 Å.", "In the compound the chemical potential of Mn is at most its element's, and wherever it is lower, the vacancy costs less by as much.", "The remaining notes are on the crystal's structure and ground state.", "r²SCAN can give a metal moments that are too large, or that the real one lacks, and can choose the wrong order.", "r²SCAN's large moments on Mn made several metals' volumes over 5% too large in our tests."], "values": {"formation_energy_with_its_atom_put_in_its_element_eV": 1.75, "the_same_with_no_atom_moved_eV": 1.86, "element_as": "antiferromagnetic δ-Mn (space group Im-3m, lower in r²SCAN than its usual form)", "change_of_net_moment_muB": 4.4}, "structure": {"origin_choice": 2, "cell": {"a": 4.025, "c": 7.154}, "sites": [["Y", "2c", 0.25, 0.25, 0.3459], ["Mn", "2a", 0.75, 0.25, 0], ["Si", "2c", 0.25, 0.25, 0.78]], "relaxed_in": "r²SCAN", "starting_structure": "a calculated one from the Materials Project"}, "ground_state": {"method": "r²SCAN", "program": "dft", "energy_above_hull_meV_per_atom": 0, "magnetic_order": "antiferromagnetic"}, "notes_on_the_results": {"notes": ["Relaxing moves the nearest atoms: 4 Si by 0.02 Å outwards; 4 Mn by 0.03 Å outwards.", "A learned potential (PET-OMat) gave DFT its first guess, and found no other low minimum by pushing the atoms around this vacancy."]}, "run_times": {"this_property": ["The learned potential PET-OMat, relaxations of a supercell with a vacancy (47 atoms, 1 defect position): 27 s on 16 vCPUs (AMD EPYC).", "r²SCAN relaxation in a fixed cell, 2 runs (16 k-points, spin-polarised, 4 steps): 31 s (47 atoms) and 33 s (48 atoms) on 16 vCPUs (AMD EPYC).", "r²SCAN single point, 2 runs (6 atoms, spin-polarised): 13 s (128 k-points) and 40 s (1,152 k-points) on 4 vCPUs (AMD EPYC).", "r²SCAN single point, 2 runs (47 atoms, spin-polarised): 25 s (16 k-points) and 1.8 min (144 k-points) on 16 vCPUs (AMD EPYC).", "Together these used 64 vCPU-minutes.", "Its runs, timed or not, include those on the perfect crystal, but not any shared ones behind its element's energy."]}}